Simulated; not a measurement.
{"formula": "AgCr2S4", "space_group": "Fd-3m", "property": "phonon spectrum", "method": {"name": "harmonic phonons by finite displacements in r²SCAN", "program": "The DFT code for the forces and phonopy 4.13 for the interpolation, with our own scripts for the force constants and sums", "known_error": "In our tests on crystals that r²SCAN makes magnetic metals, the highest optical frequency at Γ, without any longitudinal shift, was typically 4% from the measured one and at worst 19% (12 crystals), but it gave a stable ferromagnet (hcp Co) a large imaginary mode in two programs."}, "notes": ["The force constants are from frozen waves at 3 distinct wavevectors, on a superlattice that is at least 14 Å across.", "The electrons are smeared by 0.15 eV, which weakens any anomaly that comes from the Fermi surface.", "The sums over the modes are given whether or not the crystal survives to each temperature, and leave out anharmonicity, thermal expansion, the electrons' part and the spins' part.", "The k-points can move a metal's low modes far: in our tests a denser mesh raised one by half in one metal, and made a large imaginary one real in another.", "An instability that the Fermi surface causes between the calculated wavevectors could be missed, as could a weak one to a uniform strain.", "The Debye temperature is that of a Debye spectrum with the same mean frequency, and can lie far from the usual one, which rests on the sound waves.", "The dispersion's lines are in the reciprocal axes of the conventional cell, and run from Γ up to the wave that doubles the primitive cell. A point with * is interpolated, which is least sure for the lowest branches, and can make a real mode imaginary.", "The remaining notes are on the crystal's structure and ground state.", "Without a U, r²SCAN can turn an insulating sulfide or selenide with moments into a metal, as r²SCAN did GaV₄S₈ in our tests, though most such metals had no gap in HSE06 either.", "r²SCAN can give a metal moments that are too large, or that the real one lacks, and can choose the wrong order."], "caution": "The crystal's structure or ground state is in some doubt; see the notes after the results.", "values": {"has_imaginary_modes": false, "highest_frequency_cm-1": 369, "optical_frequencies_at_gamma_cm-1": [91, 91, 91, 92, 92, 92, 123, 123, 123, 166, 166, 209, 209, 209, 230, 230, 230, 243, 243, 244, 266, 266, 266, 270, 270, 271, 271, 271, 276, 276, 276, 326, 326, 326, 335, 335, 335, 367, 369], "frequencies_at_zone_boundary_cm-1": {"L": [46, 46, 72, 72, 90, 94, 94, 95, 112, 149, 149, 150, 150, 151, 159, 188, 188, 228, 236, 236, 243, 252, 252, 256, 256, 258, 273, 273, 276, 276, 277, 277, 280, 293, 322, 322, 326, 332, 332, 347, 361, 364], "X": [63, 63, 72, 72, 93, 93, 98, 98, 140, 140, 144, 144, 152, 152, 158, 158, 206, 206, 239, 239, 254, 254, 258, 258, 261, 261, 273, 273, 277, 277, 286, 286, 293, 293, 323, 323, 327, 327, 339, 339, 356, 356]}, "dispersion_cm-1": {"(ζ, 0, 0)": {"ζ = 0": [0, 0, 0, 91, 91, 91, 92, 92, 92, 123, 123, 123, 166, 166, 209, 209, 209, 230, 230, 230, 243, 243, 244, 266, 266, 266, 270, 270, 271, 271, 271, 276, 276, 276, 326, 326, 326, 335, 335, 335, 367, 369], "ζ = 1/2*": [39, 39, 76, 85, 85, 90, 96, 96, 102, 127, 128, 128, 157, 168, 189, 189, 205, 224, 232, 241, 243, 243, 249, 264, 264, 268, 272, 272, 272, 272, 278, 279, 279, 283, 321, 321, 330, 335, 335, 338, 362, 366], "ζ = 1": [63, 63, 72, 72, 93, 93, 98, 98, 140, 140, 144, 144, 152, 152, 158, 158, 206, 206, 239, 239, 254, 254, 258, 258, 261, 261, 273, 273, 277, 277, 286, 286, 293, 293, 323, 323, 327, 327, 339, 339, 356, 356]}, "(ζ, ζ, 0)": {"ζ = 0": [0, 0, 0, 91, 91, 91, 92, 92, 92, 123, 123, 123, 166, 166, 209, 209, 209, 230, 230, 230, 243, 243, 244, 266, 266, 266, 270, 270, 271, 271, 271, 276, 276, 276, 326, 326, 326, 335, 335, 335, 367, 369], "ζ = 1/2*": [47, 57, 74, 77, 88, 92, 96, 105, 118, 119, 128, 147, 151, 166, 179, 183, 194, 218, 239, 241, 242, 244, 254, 256, 263, 266, 271, 272, 276, 276, 278, 279, 283, 290, 322, 323, 326, 328, 338, 344, 360, 364], "ζ = 1": [63, 63, 72, 72, 93, 93, 98, 98, 140, 140, 144, 144, 152, 152, 158, 158, 206, 206, 239, 239, 254, 254, 258, 258, 261, 261, 273, 273, 277, 277, 286, 286, 293, 293, 323, 323, 327, 327, 339, 339, 356, 356]}, "(ζ, ζ, ζ)": {"ζ = 0": [0, 0, 0, 91, 91, 91, 92, 92, 92, 123, 123, 123, 166, 166, 209, 209, 209, 230, 230, 230, 243, 243, 244, 266, 266, 266, 270, 270, 271, 271, 271, 276, 276, 276, 326, 326, 326, 335, 335, 335, 367, 369], "ζ = 1/4*": [30, 30, 70, 84, 84, 93, 94, 94, 105, 117, 130, 130, 164, 164, 196, 196, 198, 233, 235, 236, 236, 245, 245, 264, 264, 266, 271, 271, 273, 273, 276, 276, 276, 283, 324, 324, 325, 334, 334, 342, 364, 368], "ζ = 1/2": [46, 46, 72, 72, 90, 94, 94, 95, 112, 149, 149, 150, 150, 151, 159, 188, 188, 228, 236, 236, 243, 252, 252, 256, 256, 258, 273, 273, 276, 276, 277, 277, 280, 293, 322, 322, 326, 332, 332, 347, 361, 364]}}, "density_of_states": {"bin_width_cm-1": 20, "percent_of_modes": [0, 1, 3, 5, 9, 3, 5, 5, 5, 3, 2, 4, 11, 18, 6, 0, 12, 4, 3]}, "mean_frequency_cm-1": 218, "mean_frequency_by_element_cm-1": {"Ag": 101, "Cr": 201, "S": 257}, "debye_temperature_of_the_mean_frequency_K": 419, "widest_gap_cm-1": 27, "branch_groups": [{"branches": 34, "range_cm-1": [0, 294], "kinetic_energy_percent": {"S": 51, "Cr": 32, "Ag": 17}}, {"branches": 6, "range_cm-1": [321, 347], "kinetic_energy_percent": {"S": 82, "Cr": 15}}, {"branches": 2, "range_cm-1": [356, 369], "kinetic_energy_percent": {"S": 90}}], "zero_point_energy_meV_per_atom": 40.6, "vibrational_free_energy_meV_per_atom": {"50 K": 40, "100 K": 38, "200 K": 23, "298 K": -1, "600 K": -117, "1000 K": -330}, "vibrational_entropy_J_per_K_mol_atoms": {"50 K": 2.5, "100 K": 8.1, "200 K": 19.5, "298 K": 28.0, "600 K": 44.5, "1000 K": 57.0}, "isochoric_heat_capacity_J_per_K_mol_atoms": {"50 K": 4.9, "100 K": 12.2, "200 K": 20.0, "298 K": 22.5, "600 K": 24.3, "1000 K": 24.7}, "isochoric_specific_heat_at_298_K_J_per_g_K": 0.462, "mean_on_site_force_constant_N_per_m": {"Ag": 84, "Cr": 143, "S": 135}, "rms_displacement_along_one_axis_at_298_K_Å": {"Ag": 0.107, "Cr": 0.093, "S": 0.093}, "rms_displacement_along_one_axis_at_0_K_Å": {"Ag": 0.043, "Cr": 0.045, "S": 0.05}}, "structure": {"origin_choice": 2, "cell": {"a": 10.142}, "sites": [["Ag", "8a", 0.125, 0.125, 0.125], ["Cr", "16d", 0.5, 0.5, 0.5], ["S", "32e", 0.2641, 0.2641, 0.2641]], "relaxed_in": "r²SCAN", "starting_structure": "a calculated one from the Materials Project"}, "ground_state": {"method": "r²SCAN", "program": "dft", "energy_above_hull_meV_per_atom": 5, "magnetic_order": "ferromagnetic"}, "notes_on_the_results": {"notes": ["The zone's boundary is listed only where a wave doubles the cell. The softest mode there has 37% of its kinetic energy on S, 32% on Ag and 31% on Cr, and moves the atoms mostly across the wavevector.", "The forces are those of its calculated ferromagnetic order at 0 K.", "The remaining notes are on the crystal's structure and ground state.", "Learned potentials relaxed some other structures of this formula and put them higher, and DFT didn't calculate them, so one may still be lower."]}, "run_times": {"this_property": ["r²SCAN single point, 15 runs (spin-polarised): from 20 s (14 atoms, 8×8×8 k-mesh) to 7.7 min (28 atoms, 256 k-points) on 16 vCPUs, summing to 58 min.", "phonopy, phonon spectrum and thermal properties from given force constants (14 atoms): 2 s on 4 vCPUs (AMD EPYC).", "phonopy, phonon density of states from given force constants (14 atoms): 1 s on 4 vCPUs (Intel Xeon).", "phonopy, phonon dispersion from given force constants (14 atoms): 1 s on 4 vCPUs (Intel Xeon).", "Together these used 15 vCPU-hours."]}}